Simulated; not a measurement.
{"material": "amorphous Sn₀.₆La₀.₄O₁.₈ on 4H-SiC", "family": "amorphous insulators on GaN and silicon carbide", "design": {"channel": "4H-SiC", "host": "Sn", "guest": "La", "share": 0.4, "nitrogen": 0}, "what": "one periodic stack of partly crystallised Sn₀.₆La₀.₄O₁.₈ and 4H-SiC(0001), with two interfaces", "formula": "La14Sn21C120H24O75Si120", "method": "Quenched from the melt with the learned potential PET-MAD, and partly relaxed in r²SCAN with the channel's inner planes held. The barriers use this stack's line-up, HSE06 edges for the channel, and dielectric-dependent PBE0 edges for the vibrating glass. The channel is two mirrored halves, whose backs are capped with hydrogen and face each other across a gap.", "check_against_measurements": {"summary": "Barriers for holes were compared with 18 photoemission values from three groups, mostly of simple oxides on GaN. A change of insulator within one group's values was 0.63 eV off, against 1.03 eV for predicting no change, but among the metal oxides alone it was hardly better than predicting no change. Barriers for electrons failed the same check (1.6 eV off, no better than no change), and oxynitrides, the interface's own dipole and the other properties are unchecked.", "properties": {"barrier for holes": {"bar": "missed, with an error in a change of 0.63 eV, where 0.5 was allowed and predicting no change gives 1.03", "least_change_taken_as_resolved": "0.65 eV"}}, "failed": {"barrier for electrons": "an error in a change of 1.63 eV, against a bar of 0.50 and 1.60 for predicting no change"}}, "known_limit": "Against 12 measured cases on GaN and SiC, ten of this method's conduction edges were within about 0.8 eV, as often high as low. MgO's was about 3 eV too low, and that of an oxide of Al and Ti 1.5 eV too high. So a change in the barrier for electrons between insulators was no better than predicting none.", "caveats": ["By our own rule, a cell is partly crystallised if its cations' strongest Bragg peak is over half a perfect crystal's. Glassy ones have 0.15 to 0.4 of it, and some lie between.", "The hybrid's gaps of these glasses can miss those of real films by about 2 eV either way. Silica's is 9.9 eV against a measured 8.9 (Afanas'ev and Stesmans, 2000), and MgO's barriers on GaN are 2.3 eV for holes and 0.1 for electrons, against a measured 1.2 and 2.8 (Supardan and colleagues, 2019)."], "quench_ps": 13.8, "partly_crystallised": true, "strongest_bragg_peak_of_the_cations": 0.519, "barriers_ev": {"electrons": -1.02, "holes": 1.91}, "r2scan_gap_at_one_k_point_ev": 1.55, "largest_force_left_ev_angstrom": 0.078, "structure_from_learned_potential": {"lattice_angstrom": [[9.228, 5.328, 0.0], [-9.228, 5.328, 0.0], [0.0, 0.0, 45.161]], "sites_fractional": [["Si", 0.9935, 0.4987, 0.6078], ["Si", 0.1625, 0.8317, 0.6064], ["Si", 0.0004, 0.0033, 0.6057], ["Si", 0.167, 0.3382, 0.6081], ["Si", 0.3334, 0.6675, 0.6081], ["Si", 0.3302, 0.1642, 0.606], ["Si", 0.4978, 0.4994, 0.6073], ["Si", 0.6683, 0.8362, 0.6077], ["Si", 0.4991, 0.0007, 0.6078], ["Si", 0.6639, 0.3362, 0.6065], ["Si", 0.8353, 0.6715, 0.6056], ["Si", 0.8307, 0.1662, 0.6067], ["C", 0.1643, 0.6638, 0.5938], ["C", 0.3322, 0.9982, 0.5929], ["C", 0.1666, 0.171, 0.593], ["C", 0.3339, 0.5021, 0.5934], ["C", 0.5002, 0.8343, 0.5938], ["C", 0.4976, 0.3338, 0.5928], ["C", 0.665, 0.6675, 0.5938], ["C", 0.8319, 0.0011, 0.5924], ["C", 0.6648, 0.1689, 0.5934], ["C", 0.8308, 0.5019, 0.5928], ["C", 0.9991, 0.836, 0.5917], ["C", 0.9982, 0.3339, 0.5937], ["Si", 0.1663, 0.6658, 0.5517], ["Si", 0.3333, 0.9994, 0.5512], ["Si", 0.1666, 0.1678, 0.5512], ["Si", 0.3333, 0.5003, 0.5514], ["Si", 0.4999, 0.8334, 0.5516], ["Si", 0.4995, 0.3335, 0.551], ["Si", 0.666, 0.6669, 0.5514], ["Si", 0.8328, 0.0001, 0.551], ["Si", 0.6661, 0.1669, 0.5513], ["Si", 0.8331, 0.5003, 0.551], ["Si", 0.9999, 0.8338, 0.5506], ["Si", 0.9999, 0.3335, 0.5516], ["C", 0.1667, 0.5, 0.5372], ["C", 0.3333, 0.8333, 0.5372], ["C", 0.1667, 1.0, 0.5372], ["C", 0.3333, 0.3333, 0.5372], ["C", 0.5, 0.6667, 0.5372], ["C", 0.5, 0.1667, 0.5372], ["C", 0.6667, 0.5, 0.5372], ["C", 0.8333, 0.8333, 0.5372], ["C", 0.6667, 1.0, 0.5372], ["C", 0.8333, 0.3333, 0.5372], ["C", 0.0, 0.6667, 0.5372], ["C", 0.0, 0.1667, 0.5372], ["Si", 0.1667, 0.5, 0.4953], ["Si", 0.3333, 0.8333, 0.4953], ["Si", 0.1667, 1.0, 0.4953], ["Si", 0.3333, 0.3333, 0.4953], ["Si", 0.5, 0.6667, 0.4953], ["Si", 0.5, 0.1667, 0.4953], ["Si", 0.6667, 0.5, 0.4953], ["Si", 0.8333, 0.8333, 0.4953], ["Si", 0.6667, 1.0, 0.4953], ["Si", 0.8333, 0.3333, 0.4953], ["Si", 0.0, 0.6667, 0.4953], ["Si", 0.0, 0.1667, 0.4953], ["C", 0.1667, 0.6667, 0.4813], ["C", 0.3333, 0.0, 0.4813], ["C", 0.1667, 0.1667, 0.4813], ["C", 0.3333, 0.5, 0.4813], ["C", 0.5, 0.8333, 0.4813], ["C", 0.5, 0.3333, 0.4813], ["C", 0.6667, 0.6667, 0.4813], ["C", 0.8333, 0.0, 0.4813], ["C", 0.6667, 0.1667, 0.4813], ["C", 0.8333, 0.5, 0.4813], ["C", 0.0, 0.8333, 0.4813], ["C", 0.0, 0.3333, 0.4813], ["Si", 0.1667, 0.6667, 0.4395], ["Si", 0.3333, 0.0, 0.4395], ["Si", 0.1667, 0.1667, 0.4395], ["Si", 0.3333, 0.5, 0.4395], ["Si", 0.5, 0.8333, 0.4395], ["Si", 0.5, 0.3333, 0.4395], ["Si", 0.6667, 0.6667, 0.4395], ["Si", 0.8333, 0.0, 0.4395], ["Si", 0.6667, 0.1667, 0.4395], ["Si", 0.8333, 0.5, 0.4395], ["Si", 0.0, 0.8333, 0.4395], ["Si", 0.0, 0.3333, 0.4395], ["C", 1.0, 0.5, 0.4257], ["C", 0.1667, 0.8333, 0.4257], ["C", 0.0, 0.0, 0.4257], ["C", 0.1667, 0.3333, 0.4257], ["C", 0.3333, 0.6667, 0.4257], ["C", 0.3333, 0.1667, 0.4257], ["C", 0.5, 0.5, 0.4257], ["C", 0.6667, 0.8333, 0.4257], ["C", 0.5, 1.0, 0.4257], ["C", 0.6667, 0.3333, 0.4257], ["C", 0.8333, 0.6667, 0.4257], ["C", 0.8333, 0.1667, 0.4257], ["Si", 1.0, 0.5, 0.3838], ["Si", 0.1667, 0.8333, 0.3838], ["Si", 0.0, 0.0, 0.3838], ["Si", 0.1667, 0.3333, 0.3838], ["Si", 0.3333, 0.6667, 0.3838], ["Si", 0.3333, 0.1667, 0.3838], ["Si", 0.5, 0.5, 0.3838], ["Si", 0.6667, 0.8333, 0.3838], ["Si", 0.5, 1.0, 0.3838], ["Si", 0.6667, 0.3333, 0.3838], ["Si", 0.8333, 0.6667, 0.3838], ["Si", 0.8333, 0.1667, 0.3838], ["C", 0.1667, 0.6667, 0.3698], ["C", 0.3333, 0.0, 0.3698], ["C", 0.1667, 0.1667, 0.3698], ["C", 0.3333, 0.5, 0.3698], ["C", 0.5, 0.8333, 0.3698], ["C", 0.5, 0.3333, 0.3698], ["C", 0.6667, 0.6667, 0.3698], ["C", 0.8333, 0.0, 0.3698], ["C", 0.6667, 0.1667, 0.3698], ["C", 0.8333, 0.5, 0.3698], ["C", 0.0, 0.8333, 0.3698], ["C", 0.0, 0.3333, 0.3698], ["H", 0.1667, 0.6667, 0.3461], ["H", 0.3333, 0.0, 0.3461], ["H", 0.1667, 0.1667, 0.3461], ["H", 0.3333, 0.5, 0.3461], ["H", 0.5, 0.8333, 0.3461], ["H", 0.5, 0.3333, 0.3461], ["H", 0.6667, 0.6667, 0.3461], ["H", 0.8333, 0.0, 0.3461], ["H", 0.6667, 0.1667, 0.3461], ["H", 0.8333, 0.5, 0.3461], ["H", 0.0, 0.8333, 0.3461], ["H", 0.0, 0.3333, 0.3461], ["Si", 0.999, 0.4975, 0.0027], ["Si", 0.1701, 0.8342, 0.9998], ["Si", 0.0033, 0.0005, 0.9991], ["Si", 0.1693, 0.3362, 0.0009], ["Si", 0.3307, 0.6668, 0.0009], ["Si", 0.3333, 0.1618, 0.9994], ["Si", 0.5018, 0.5085, 0.9991], ["Si", 0.6668, 0.8347, 0.9982], ["Si", 0.5023, 0.0022, 0.0003], ["Si", 0.6674, 0.3359, 0.9999], ["Si", 0.8395, 0.6698, 0.9997], ["Si", 0.8387, 0.1678, 0.9991], ["C", 0.1657, 0.6662, 0.0145], ["C", 0.3352, 0.9994, 0.0146], ["C", 0.1688, 0.168, 0.0134], ["C", 0.3347, 0.5026, 0.0143], ["C", 0.5002, 0.833, 0.0134], ["C", 0.499, 0.336, 0.0124], ["C", 0.6705, 0.6701, 0.0129], ["C", 0.8342, 0.9992, 0.0129], ["C", 0.6708, 0.1695, 0.0131], ["C", 0.8332, 0.5006, 0.0145], ["C", 0.0039, 0.8358, 0.0137], ["C", 0.0019, 0.3325, 0.0149], ["Si", 0.1668, 0.667, 0.0561], ["Si", 0.3335, 0.9999, 0.0559], ["Si", 0.167, 0.1667, 0.0555], ["Si", 0.3337, 0.5003, 0.056], ["Si", 0.5002, 0.8332, 0.0555], ["Si", 0.4996, 0.3339, 0.0551], ["Si", 0.6674, 0.6675, 0.0552], ["Si", 0.8332, 0.9995, 0.0551], ["Si", 0.6676, 0.1672, 0.0554], ["Si", 0.8329, 0.5001, 0.0561], ["Si", 0.0007, 0.834, 0.0555], ["Si", 0.0, 0.3326, 0.0562], ["C", 0.1667, 0.5, 0.0696], ["C", 0.3333, 0.8333, 0.0696], ["C", 0.1667, 1.0, 0.0696], ["C", 0.3333, 0.3333, 0.0696], ["C", 0.5, 0.6667, 0.0696], ["C", 0.5, 0.1667, 0.0696], ["C", 0.6667, 0.5, 0.0696], ["C", 0.8333, 0.8333, 0.0696], ["C", 0.6667, 1.0, 0.0696], ["C", 0.8333, 0.3333, 0.0696], ["C", 0.0, 0.6667, 0.0696], ["C", 0.0, 0.1667, 0.0696], ["Si", 0.1667, 0.5, 0.1115], ["Si", 0.3333, 0.8333, 0.1115], ["Si", 0.1667, 1.0, 0.1115], ["Si", 0.3333, 0.3333, 0.1115], ["Si", 0.5, 0.6667, 0.1115], ["Si", 0.5, 0.1667, 0.1115], ["Si", 0.6667, 0.5, 0.1115], ["Si", 0.8333, 0.8333, 0.1115], ["Si", 0.6667, 1.0, 0.1115], ["Si", 0.8333, 0.3333, 0.1115], ["Si", 0.0, 0.6667, 0.1115], ["Si", 0.0, 0.1667, 0.1115], ["C", 0.1667, 0.6667, 0.1255], ["C", 0.3333, 0.0, 0.1255], ["C", 0.1667, 0.1667, 0.1255], ["C", 0.3333, 0.5, 0.1255], ["C", 0.5, 0.8333, 0.1255], ["C", 0.5, 0.3333, 0.1255], ["C", 0.6667, 0.6667, 0.1255], ["C", 0.8333, 0.0, 0.1255], ["C", 0.6667, 0.1667, 0.1255], ["C", 0.8333, 0.5, 0.1255], ["C", 0.0, 0.8333, 0.1255], ["C", 0.0, 0.3333, 0.1255], ["Si", 0.1667, 0.6667, 0.1673], ["Si", 0.3333, 0.0, 0.1673], ["Si", 0.1667, 0.1667, 0.1673], ["Si", 0.3333, 0.5, 0.1673], ["Si", 0.5, 0.8333, 0.1673], ["Si", 0.5, 0.3333, 0.1673], ["Si", 0.6667, 0.6667, 0.1673], ["Si", 0.8333, 0.0, 0.1673], ["Si", 0.6667, 0.1667, 0.1673], ["Si", 0.8333, 0.5, 0.1673], ["Si", 0.0, 0.8333, 0.1673], ["Si", 0.0, 0.3333, 0.1673], ["C", 1.0, 0.5, 0.1811], ["C", 0.1667, 0.8333, 0.1811], ["C", 0.0, 0.0, 0.1811], ["C", 0.1667, 0.3333, 0.1811], ["C", 0.3333, 0.6667, 0.1811], ["C", 0.3333, 0.1667, 0.1811], ["C", 0.5, 0.5, 0.1811], ["C", 0.6667, 0.8333, 0.1811], ["C", 0.5, 1.0, 0.1811], ["C", 0.6667, 0.3333, 0.1811], ["C", 0.8333, 0.6667, 0.1811], ["C", 0.8333, 0.1667, 0.1811], ["Si", 1.0, 0.5, 0.223], ["Si", 0.1667, 0.8333, 0.223], ["Si", 0.0, 0.0, 0.223], ["Si", 0.1667, 0.3333, 0.223], ["Si", 0.3333, 0.6667, 0.223], ["Si", 0.3333, 0.1667, 0.223], ["Si", 0.5, 0.5, 0.223], ["Si", 0.6667, 0.8333, 0.223], ["Si", 0.5, 1.0, 0.223], ["Si", 0.6667, 0.3333, 0.223], ["Si", 0.8333, 0.6667, 0.223], ["Si", 0.8333, 0.1667, 0.223], ["C", 0.1667, 0.6667, 0.237], ["C", 0.3333, 0.0, 0.237], ["C", 0.1667, 0.1667, 0.237], ["C", 0.3333, 0.5, 0.237], ["C", 0.5, 0.8333, 0.237], ["C", 0.5, 0.3333, 0.237], ["C", 0.6667, 0.6667, 0.237], ["C", 0.8333, 0.0, 0.237], ["C", 0.6667, 0.1667, 0.237], ["C", 0.8333, 0.5, 0.237], ["C", 0.0, 0.8333, 0.237], ["C", 0.0, 0.3333, 0.237], ["H", 0.1667, 0.6667, 0.2607], ["H", 0.3333, 0.0, 0.2607], ["H", 0.1667, 0.1667, 0.2607], ["H", 0.3333, 0.5, 0.2607], ["H", 0.5, 0.8333, 0.2607], ["H", 0.5, 0.3333, 0.2607], ["H", 0.6667, 0.6667, 0.2607], ["H", 0.8333, 0.0, 0.2607], ["H", 0.6667, 0.1667, 0.2607], ["H", 0.8333, 0.5, 0.2607], ["H", 0.0, 0.8333, 0.2607], ["H", 0.0, 0.3333, 0.2607], ["O", 0.3473, 0.5593, 0.8334], ["Sn", 0.5788, 0.1934, 0.726], ["Sn", 0.4994, 0.6994, 0.9342], ["Sn", 0.9317, 0.4739, 0.8766], ["La", 0.9859, 0.3294, 0.6806], ["La", 0.4589, 0.3366, 0.9299], ["O", 0.0143, 0.0047, 0.963], ["La", 0.0919, 0.4505, 0.8109], ["O", 0.1782, 0.8293, 0.9638], ["O", 0.8435, 0.3498, 0.8408], ["O", 0.6015, 0.8176, 0.8267], ["Sn", 0.4608, 0.2878, 0.6714], ["Sn", 0.3363, 0.9599, 0.9361], ["O", 0.1281, 0.5313, 0.8621], ["O", 0.4528, 0.8541, 0.9158], ["O", 0.8231, 0.1612, 0.643], ["O", 0.9104, 0.9601, 0.7992], ["O", 0.881, 0.0213, 0.9115], ["O", 0.1988, 0.8281, 0.7387], ["O", 0.1689, 0.3461, 0.9641], ["Sn", 0.4987, 0.7992, 0.735], ["O", 0.4971, 0.5293, 0.9628], ["O", 0.7024, 0.0517, 0.8655], ["O", 0.8286, 0.9953, 0.6939], ["O", 0.784, 0.6832, 0.6947], ["O", 0.5289, 0.9958, 0.7495], ["O", 0.3399, 0.6681, 0.6446], ["O", 0.1639, 0.9762, 0.7861], ["O", 0.3216, 0.5467, 0.9116], ["O", 0.3295, 0.1546, 0.6417], ["La", 0.9943, 0.5638, 0.7492], ["O", 0.4644, 0.2521, 0.7546], ["O", 0.6563, 0.3504, 0.6435], ["La", 0.9446, 0.8448, 0.907], ["O", 0.8582, 0.6714, 0.9638], ["O", 0.8433, 0.6821, 0.6424], ["La", 0.6978, 0.0953, 0.9199], ["O", 0.4391, 0.9753, 0.8385], ["O", 0.4179, 0.1121, 0.6966], ["O", 0.3194, 0.6586, 0.9639], ["O", 0.5064, 0.008, 0.9644], ["O", 0.7399, 0.3022, 0.7554], ["O", 0.0039, 0.2033, 0.8311], ["Sn", 0.3501, 0.522, 0.6719], ["O", 0.0323, 0.3301, 0.9116], ["Sn", 0.6284, 0.3777, 0.7829], ["Sn", 0.6597, 0.1605, 0.8338], ["O", 0.0063, 0.0117, 0.6413], ["O", 0.4851, 0.1343, 0.9127], ["Sn", 0.6529, 0.576, 0.8718], ["O", 0.2099, 0.5103, 0.7026], ["O", 0.6964, 0.8514, 0.7495], ["O", 0.1969, 0.9193, 0.902], ["O", 0.4907, 0.4881, 0.6446], ["O", 0.0709, 0.9234, 0.6976], ["O", 0.8694, 0.6192, 0.8651], ["La", 0.9289, 0.7422, 0.8152], ["O", 0.9008, 0.7483, 0.7532], ["O", 0.0401, 0.3703, 0.7586], ["Sn", 0.6657, 0.0012, 0.6706], ["O", 0.3335, 0.1432, 0.9636], ["O", 0.6835, 0.8456, 0.6444], ["Sn", 0.0366, 0.1701, 0.9367], ["O", 0.0801, 0.1219, 0.7502], ["Sn", 0.1475, 0.512, 0.9357], ["La", 0.8329, 0.1184, 0.7557], ["Sn", 0.813, 0.9897, 0.8355], ["La", 0.2078, 0.3419, 0.8702], ["Sn", 0.5099, 0.63, 0.8045], ["O", 0.1263, 0.6883, 0.7994], ["O", 0.5945, 0.7138, 0.8925], ["La", 0.3543, 0.1067, 0.8675], ["O", 0.9909, 0.4867, 0.9661], ["O", 0.8317, 0.5243, 0.7903], ["La", 0.2685, 0.8676, 0.6828], ["O", 0.3938, 0.6801, 0.7719], ["O", 0.5768, 0.5429, 0.7693], ["O", 0.0301, 0.5991, 0.9153], ["O", 0.5431, 0.2436, 0.8174], ["O", 0.7145, 0.5689, 0.9149], ["O", 0.6702, 0.3477, 0.9634], ["O", 0.938, 0.5105, 0.7003], ["Sn", 0.1186, 0.133, 0.8018], ["O", 0.4664, 0.384, 0.8774], ["O", 0.5059, 0.0001, 0.6442], ["Sn", 0.0853, 0.9369, 0.7422], ["Sn", 0.702, 0.6773, 0.7348], ["O", 0.1486, 0.8234, 0.6416], ["La", 0.337, 0.9011, 0.7878], ["Sn", 0.8062, 0.519, 0.6713], ["O", 0.6573, 0.8366, 0.9616], ["Sn", 0.8343, 0.5032, 0.939], ["O", 0.2102, 0.2052, 0.911], ["O", 0.4864, 0.8576, 0.6942], ["O", 0.5016, 0.622, 0.7157], ["O", 0.1721, 0.3609, 0.6443], ["O", 0.9629, 0.4847, 0.6438], ["O", 0.7269, 0.1693, 0.7009], ["La", 0.2854, 0.3855, 0.7429], ["O", 0.6326, 0.3934, 0.6995], ["O", 0.2534, 0.3431, 0.7933], ["O", 0.8721, 0.8638, 0.8581], ["O", 0.3334, 0.3436, 0.6928], ["La", 0.4196, 0.7664, 0.8649], ["O", 0.6454, 0.5792, 0.8269], ["O", 0.7384, 0.0901, 0.803], ["Sn", 0.8949, 0.8752, 0.6724], ["O", 0.7793, 0.3478, 0.9066], ["O", 0.1984, 0.1308, 0.8416], ["O", 0.8571, 0.1712, 0.9631]]}, "structure_after_r2scan": {"lattice_angstrom": [[9.228, 5.328, 0.0], [-9.228, 5.328, 0.0], [0.0, 0.0, 45.161]], "sites_fractional": [["Si", 0.9927, 0.4967, 0.6077], ["Si", 0.1624, 0.8303, 0.6064], ["Si", 0.9998, 0.0011, 0.6059], ["Si", 0.1661, 0.3357, 0.6078], ["Si", 0.3323, 0.6651, 0.6082], ["Si", 0.3296, 0.1622, 0.6059], ["Si", 0.4969, 0.4968, 0.6074], ["Si", 0.6679, 0.8333, 0.6074], ["Si", 0.4985, 0.9981, 0.6078], ["Si", 0.6626, 0.3337, 0.6064], ["Si", 0.8349, 0.6692, 0.6054], ["Si", 0.8299, 0.1637, 0.6065], ["C", 0.1638, 0.6624, 0.5939], ["C", 0.3319, 0.9966, 0.5929], ["C", 0.1659, 0.1688, 0.5931], ["C", 0.3333, 0.5002, 0.5934], ["C", 0.4995, 0.832, 0.5939], ["C", 0.4968, 0.3318, 0.5928], ["C", 0.6644, 0.6648, 0.5939], ["C", 0.8316, 0.999, 0.5924], ["C", 0.6641, 0.1669, 0.5935], ["C", 0.8299, 0.4997, 0.5928], ["C", 0.9988, 0.8342, 0.5918], ["C", 0.9974, 0.3319, 0.5937], ["Si", 0.1663, 0.6654, 0.5517], ["Si", 0.3333, 0.9991, 0.5512], ["Si", 0.1664, 0.1674, 0.5512], ["Si", 0.3334, 0.5001, 0.5514], ["Si", 0.4998, 0.833, 0.5516], ["Si", 0.4994, 0.3332, 0.551], ["Si", 0.6659, 0.6663, 0.5514], ["Si", 0.8328, 0.9997, 0.551], ["Si", 0.6659, 0.1666, 0.5513], ["Si", 0.8328, 0.4999, 0.551], ["Si", 0.9998, 0.8336, 0.5507], ["Si", 0.9998, 0.3331, 0.5515], ["C", 0.1667, 0.5, 0.5372], ["C", 0.3333, 0.8333, 0.5372], ["C", 0.1667, 1.0, 0.5372], ["C", 0.3333, 0.3333, 0.5372], ["C", 0.5, 0.6667, 0.5372], ["C", 0.5, 0.1667, 0.5372], ["C", 0.6667, 0.5, 0.5372], ["C", 0.8333, 0.8333, 0.5372], ["C", 0.6667, 1.0, 0.5372], ["C", 0.8333, 0.3333, 0.5372], ["C", 0.0, 0.6667, 0.5372], ["C", 0.0, 0.1667, 0.5372], ["Si", 0.1667, 0.5, 0.4953], ["Si", 0.3333, 0.8333, 0.4953], ["Si", 0.1667, 1.0, 0.4953], ["Si", 0.3333, 0.3333, 0.4953], ["Si", 0.5, 0.6667, 0.4953], ["Si", 0.5, 0.1667, 0.4953], ["Si", 0.6667, 0.5, 0.4953], ["Si", 0.8333, 0.8333, 0.4953], ["Si", 0.6667, 1.0, 0.4953], ["Si", 0.8333, 0.3333, 0.4953], ["Si", 0.0, 0.6667, 0.4953], ["Si", 0.0, 0.1667, 0.4953], ["C", 0.1667, 0.6667, 0.4813], ["C", 0.3333, 0.0, 0.4813], ["C", 0.1667, 0.1667, 0.4813], ["C", 0.3333, 0.5, 0.4813], ["C", 0.5, 0.8333, 0.4813], ["C", 0.5, 0.3333, 0.4813], ["C", 0.6667, 0.6667, 0.4813], ["C", 0.8333, 0.0, 0.4813], ["C", 0.6667, 0.1667, 0.4813], ["C", 0.8333, 0.5, 0.4813], ["C", 0.0, 0.8333, 0.4813], ["C", 0.0, 0.3333, 0.4813], ["Si", 0.1667, 0.6667, 0.4395], ["Si", 0.3333, 0.0, 0.4395], ["Si", 0.1667, 0.1667, 0.4395], ["Si", 0.3333, 0.5, 0.4395], ["Si", 0.5, 0.8333, 0.4395], ["Si", 0.5, 0.3333, 0.4395], ["Si", 0.6667, 0.6667, 0.4395], ["Si", 0.8333, 0.0, 0.4395], ["Si", 0.6667, 0.1667, 0.4395], ["Si", 0.8333, 0.5, 0.4395], ["Si", 0.0, 0.8333, 0.4395], ["Si", 0.0, 0.3333, 0.4395], ["C", 1.0, 0.5, 0.4257], ["C", 0.1667, 0.8333, 0.4257], ["C", 0.0, 0.0, 0.4257], ["C", 0.1667, 0.3333, 0.4257], ["C", 0.3333, 0.6667, 0.4257], ["C", 0.3333, 0.1667, 0.4257], ["C", 0.5, 0.5, 0.4257], ["C", 0.6667, 0.8333, 0.4257], ["C", 0.5, 1.0, 0.4257], ["C", 0.6667, 0.3333, 0.4257], ["C", 0.8333, 0.6667, 0.4257], ["C", 0.8333, 0.1667, 0.4257], ["Si", 1.0, 0.5, 0.3838], ["Si", 0.1667, 0.8333, 0.3838], ["Si", 0.0, 0.0, 0.3838], ["Si", 0.1667, 0.3333, 0.3838], ["Si", 0.3333, 0.6667, 0.3838], ["Si", 0.3333, 0.1667, 0.3838], ["Si", 0.5, 0.5, 0.3838], ["Si", 0.6667, 0.8333, 0.3838], ["Si", 0.5, 1.0, 0.3838], ["Si", 0.6667, 0.3333, 0.3838], ["Si", 0.8333, 0.6667, 0.3838], ["Si", 0.8333, 0.1667, 0.3838], ["C", 0.1667, 0.6667, 0.3698], ["C", 0.3333, 0.0, 0.3698], ["C", 0.1667, 0.1667, 0.3698], ["C", 0.3333, 0.5, 0.3698], ["C", 0.5, 0.8333, 0.3698], ["C", 0.5, 0.3333, 0.3698], ["C", 0.6667, 0.6667, 0.3698], ["C", 0.8333, 0.0, 0.3698], ["C", 0.6667, 0.1667, 0.3698], ["C", 0.8333, 0.5, 0.3698], ["C", 0.0, 0.8333, 0.3698], ["C", 0.0, 0.3333, 0.3698], ["H", 0.1667, 0.6667, 0.3461], ["H", 0.3333, 0.0, 0.3461], ["H", 0.1667, 0.1667, 0.3461], ["H", 0.3333, 0.5, 0.3461], ["H", 0.5, 0.8333, 0.3461], ["H", 0.5, 0.3333, 0.3461], ["H", 0.6667, 0.6667, 0.3461], ["H", 0.8333, 0.0, 0.3461], ["H", 0.6667, 0.1667, 0.3461], ["H", 0.8333, 0.5, 0.3461], ["H", 0.0, 0.8333, 0.3461], ["H", 0.0, 0.3333, 0.3461], ["Si", 0.9992, 0.4971, 0.0027], ["Si", 0.1702, 0.8339, 0.9995], ["Si", 0.0036, 0.9998, 0.9994], ["Si", 0.1695, 0.3361, 0.0012], ["Si", 0.3312, 0.6663, 0.0009], ["Si", 0.3345, 0.1617, 0.9991], ["Si", 0.502, 0.5071, 0.999], ["Si", 0.667, 0.834, 0.9982], ["Si", 0.5032, 0.0018, 0.0003], ["Si", 0.6679, 0.3359, 0.9999], ["Si", 0.8406, 0.6694, 0.9996], ["Si", 0.8391, 0.167, 0.9991], ["C", 0.166, 0.666, 0.0143], ["C", 0.3358, 0.999, 0.0144], ["C", 0.1695, 0.1678, 0.0132], ["C", 0.3353, 0.5022, 0.0142], ["C", 0.5008, 0.8328, 0.0134], ["C", 0.4995, 0.3354, 0.0123], ["C", 0.6712, 0.6694, 0.0126], ["C", 0.8346, 0.9986, 0.0128], ["C", 0.6713, 0.1693, 0.0129], ["C", 0.8339, 0.5005, 0.0145], ["C", 0.0043, 0.8353, 0.0137], ["C", 0.002, 0.3323, 0.0149], ["Si", 0.1668, 0.667, 0.056], ["Si", 0.3335, 0.9997, 0.0557], ["Si", 0.1672, 0.1667, 0.0554], ["Si", 0.3338, 0.5003, 0.0559], ["Si", 0.5002, 0.833, 0.0555], ["Si", 0.4995, 0.3338, 0.055], ["Si", 0.6676, 0.6674, 0.0551], ["Si", 0.8331, 0.9992, 0.0551], ["Si", 0.6678, 0.1672, 0.0553], ["Si", 0.833, 0.5, 0.056], ["Si", 0.0008, 0.8339, 0.0555], ["Si", 0.9999, 0.3325, 0.0562], ["C", 0.1667, 0.5, 0.0696], ["C", 0.3333, 0.8333, 0.0696], ["C", 0.1667, 1.0, 0.0696], ["C", 0.3333, 0.3333, 0.0696], ["C", 0.5, 0.6667, 0.0696], ["C", 0.5, 0.1667, 0.0696], ["C", 0.6667, 0.5, 0.0696], ["C", 0.8333, 0.8333, 0.0696], ["C", 0.6667, 1.0, 0.0696], ["C", 0.8333, 0.3333, 0.0696], ["C", 0.0, 0.6667, 0.0696], ["C", 0.0, 0.1667, 0.0696], ["Si", 0.1667, 0.5, 0.1115], ["Si", 0.3333, 0.8333, 0.1115], ["Si", 0.1667, 1.0, 0.1115], ["Si", 0.3333, 0.3333, 0.1115], ["Si", 0.5, 0.6667, 0.1115], ["Si", 0.5, 0.1667, 0.1115], ["Si", 0.6667, 0.5, 0.1115], ["Si", 0.8333, 0.8333, 0.1115], ["Si", 0.6667, 1.0, 0.1115], ["Si", 0.8333, 0.3333, 0.1115], ["Si", 0.0, 0.6667, 0.1115], ["Si", 0.0, 0.1667, 0.1115], ["C", 0.1667, 0.6667, 0.1255], ["C", 0.3333, 0.0, 0.1255], ["C", 0.1667, 0.1667, 0.1255], ["C", 0.3333, 0.5, 0.1255], ["C", 0.5, 0.8333, 0.1255], ["C", 0.5, 0.3333, 0.1255], ["C", 0.6667, 0.6667, 0.1255], ["C", 0.8333, 0.0, 0.1255], ["C", 0.6667, 0.1667, 0.1255], ["C", 0.8333, 0.5, 0.1255], ["C", 0.0, 0.8333, 0.1255], ["C", 0.0, 0.3333, 0.1255], ["Si", 0.1667, 0.6667, 0.1673], ["Si", 0.3333, 0.0, 0.1673], ["Si", 0.1667, 0.1667, 0.1673], ["Si", 0.3333, 0.5, 0.1673], ["Si", 0.5, 0.8333, 0.1673], ["Si", 0.5, 0.3333, 0.1673], ["Si", 0.6667, 0.6667, 0.1673], ["Si", 0.8333, 0.0, 0.1673], ["Si", 0.6667, 0.1667, 0.1673], ["Si", 0.8333, 0.5, 0.1673], ["Si", 0.0, 0.8333, 0.1673], ["Si", 0.0, 0.3333, 0.1673], ["C", 1.0, 0.5, 0.1811], ["C", 0.1667, 0.8333, 0.1811], ["C", 0.0, 0.0, 0.1811], ["C", 0.1667, 0.3333, 0.1811], ["C", 0.3333, 0.6667, 0.1811], ["C", 0.3333, 0.1667, 0.1811], ["C", 0.5, 0.5, 0.1811], ["C", 0.6667, 0.8333, 0.1811], ["C", 0.5, 1.0, 0.1811], ["C", 0.6667, 0.3333, 0.1811], ["C", 0.8333, 0.6667, 0.1811], ["C", 0.8333, 0.1667, 0.1811], ["Si", 1.0, 0.5, 0.223], ["Si", 0.1667, 0.8333, 0.223], ["Si", 0.0, 0.0, 0.223], ["Si", 0.1667, 0.3333, 0.223], ["Si", 0.3333, 0.6667, 0.223], ["Si", 0.3333, 0.1667, 0.223], ["Si", 0.5, 0.5, 0.223], ["Si", 0.6667, 0.8333, 0.223], ["Si", 0.5, 1.0, 0.223], ["Si", 0.6667, 0.3333, 0.223], ["Si", 0.8333, 0.6667, 0.223], ["Si", 0.8333, 0.1667, 0.223], ["C", 0.1667, 0.6667, 0.237], ["C", 0.3333, 0.0, 0.237], ["C", 0.1667, 0.1667, 0.237], ["C", 0.3333, 0.5, 0.237], ["C", 0.5, 0.8333, 0.237], ["C", 0.5, 0.3333, 0.237], ["C", 0.6667, 0.6667, 0.237], ["C", 0.8333, 0.0, 0.237], ["C", 0.6667, 0.1667, 0.237], ["C", 0.8333, 0.5, 0.237], ["C", 0.0, 0.8333, 0.237], ["C", 0.0, 0.3333, 0.237], ["H", 0.1667, 0.6667, 0.2607], ["H", 0.3333, 0.0, 0.2607], ["H", 0.1667, 0.1667, 0.2607], ["H", 0.3333, 0.5, 0.2607], ["H", 0.5, 0.8333, 0.2607], ["H", 0.5, 0.3333, 0.2607], ["H", 0.6667, 0.6667, 0.2607], ["H", 0.8333, 0.0, 0.2607], ["H", 0.6667, 0.1667, 0.2607], ["H", 0.8333, 0.5, 0.2607], ["H", 0.0, 0.8333, 0.2607], ["H", 0.0, 0.3333, 0.2607], ["O", 0.3431, 0.5396, 0.8319], ["Sn", 0.572, 0.1766, 0.7259], ["Sn", 0.4961, 0.6943, 0.9347], ["Sn", 0.9318, 0.4531, 0.8772], ["La", 0.984, 0.3234, 0.6795], ["La", 0.4677, 0.3376, 0.9292], ["O", 0.0147, 0.0029, 0.9631], ["La", 0.081, 0.419, 0.811], ["O", 0.1776, 0.831, 0.9633], ["O", 0.8481, 0.3229, 0.8417], ["O", 0.5943, 0.802, 0.8269], ["Sn", 0.4571, 0.2794, 0.6717], ["Sn", 0.3407, 0.9593, 0.9361], ["O", 0.1275, 0.5134, 0.8612], ["O", 0.4505, 0.849, 0.916], ["O", 0.821, 0.1557, 0.643], ["O", 0.9055, 0.9235, 0.8033], ["O", 0.89, 0.0179, 0.9114], ["O", 0.1922, 0.8063, 0.7378], ["O", 0.1674, 0.346, 0.9642], ["Sn", 0.4959, 0.7804, 0.7342], ["O", 0.4973, 0.5259, 0.9625], ["O", 0.6978, 0.0309, 0.8656], ["O", 0.8269, 0.9863, 0.694], ["O", 0.7767, 0.6721, 0.6938], ["O", 0.5231, 0.9755, 0.749], ["O", 0.3365, 0.662, 0.6449], ["O", 0.1572, 0.9494, 0.7856], ["O", 0.3173, 0.5432, 0.9116], ["O", 0.3285, 0.1522, 0.6416], ["La", 0.9944, 0.5453, 0.7486], ["O", 0.4588, 0.2315, 0.7555], ["O", 0.6534, 0.3462, 0.6436], ["La", 0.9603, 0.844, 0.9135], ["O", 0.8636, 0.6706, 0.9637], ["O", 0.8441, 0.6775, 0.6424], ["La", 0.6976, 0.0829, 0.9202], ["O", 0.4392, 0.9601, 0.8375], ["O", 0.4131, 0.1009, 0.6964], ["O", 0.3193, 0.6574, 0.9639], ["O", 0.5086, 0.0065, 0.9643], ["O", 0.7336, 0.2821, 0.755], ["O", 0.0015, 0.1705, 0.8342], ["Sn", 0.347, 0.5136, 0.6717], ["O", 0.0322, 0.3268, 0.9113], ["Sn", 0.6256, 0.3586, 0.7827], ["Sn", 0.6639, 0.1385, 0.8323], ["O", 0.0044, 0.0072, 0.6416], ["O", 0.4895, 0.1315, 0.9124], ["Sn", 0.671, 0.5907, 0.8713], ["O", 0.2075, 0.5037, 0.7024], ["O", 0.6927, 0.8292, 0.7488], ["O", 0.2048, 0.9189, 0.9018], ["O", 0.4885, 0.4835, 0.6449], ["O", 0.0639, 0.9054, 0.6976], ["O", 0.8666, 0.5876, 0.862], ["La", 0.929, 0.7128, 0.8156], ["O", 0.891, 0.7215, 0.7526], ["O", 0.0366, 0.3482, 0.7563], ["Sn", 0.6642, 0.9921, 0.67], ["O", 0.3375, 0.1441, 0.9632], ["O", 0.683, 0.8396, 0.6442], ["Sn", 0.0388, 0.1702, 0.9372], ["O", 0.0643, 0.0911, 0.7509], ["Sn", 0.1469, 0.5084, 0.9362], ["La", 0.8274, 0.0976, 0.7529], ["Sn", 0.8077, 0.961, 0.8379], ["La", 0.212, 0.3305, 0.8707], ["Sn", 0.5105, 0.6172, 0.8042], ["O", 0.1261, 0.6602, 0.7982], ["O", 0.5824, 0.7034, 0.8933], ["La", 0.3775, 0.1121, 0.8659], ["O", 0.9906, 0.4845, 0.966], ["O", 0.8306, 0.4993, 0.7901], ["La", 0.268, 0.8528, 0.6821], ["O", 0.3939, 0.6616, 0.7712], ["O", 0.571, 0.5208, 0.769], ["O", 0.0322, 0.5931, 0.9144], ["O", 0.5517, 0.231, 0.8183], ["O", 0.7331, 0.5809, 0.9141], ["O", 0.6709, 0.3506, 0.9634], ["O", 0.9316, 0.5008, 0.6999], ["Sn", 0.1098, 0.1009, 0.8034], ["O", 0.4794, 0.3886, 0.8771], ["O", 0.5048, 0.9952, 0.6443], ["Sn", 0.0748, 0.9106, 0.742], ["Sn", 0.6931, 0.652, 0.734], ["O", 0.149, 0.8212, 0.6416], ["La", 0.3322, 0.8763, 0.7872], ["Sn", 0.8018, 0.5114, 0.6708], ["O", 0.657, 0.8341, 0.9614], ["Sn", 0.8371, 0.5003, 0.9387], ["O", 0.2153, 0.2069, 0.9122], ["O", 0.4876, 0.8428, 0.6936], ["O", 0.4946, 0.602, 0.715], ["O", 0.1704, 0.3565, 0.6441], ["O", 0.9605, 0.4802, 0.6437], ["O", 0.7213, 0.1561, 0.7008], ["La", 0.2742, 0.3623, 0.7431], ["O", 0.6281, 0.3845, 0.7001], ["O", 0.2353, 0.3096, 0.7935], ["O", 0.8418, 0.8169, 0.8619], ["O", 0.3245, 0.3305, 0.6925], ["La", 0.4086, 0.7462, 0.8654], ["O", 0.6456, 0.5676, 0.826], ["O", 0.7499, 0.0733, 0.8022], ["Sn", 0.8923, 0.8661, 0.6719], ["O", 0.7784, 0.3395, 0.9077], ["O", 0.1975, 0.0981, 0.8422], ["O", 0.858, 0.1685, 0.9629]]}, "definitions": "The barrier for holes is the channel's valence edge less the insulator's, and that for electrons is the insulator's conduction edge less the channel's. By our own rule, the glass's valence edge passes over one filled level for every 20 anions, which in oxides usually puts it 0.2 to 0.7 eV under the highest, and with nitrogen can put it further. Its conduction edge passes over up to as many empty levels that are spread over fewer than ten atoms.", "run_times": ["r²SCAN and HSE06 on the channel's crystal (8 atoms): 8 s on 16 vCPUs (Intel Xeon).", "melt, quench and vibrations of the glass with PET-MAD, 6 runs (98 atoms): 1,470 to 5,160 s each on 4 vCPUs (AMD EPYC).", "r²SCAN relaxation of the glass in the DFT code, 6 runs (98 atoms): 181 to 805 s each on 16 vCPUs (AMD EPYC, Intel Xeon).", "levels of the glass in the DFT code, once with HSE06 and twice with dielectric-dependent PBE0, 6 runs (98 atoms): 335 to 535 s each on 16 vCPUs (AMD EPYC, Intel Xeon).", "melt and quench of the insulator on the channel with PET-MAD, 10 runs (278 atoms): 742 to 1,832 s each on 16 vCPUs (AMD EPYC, Intel Xeon).", "r²SCAN relaxation of the stack in the DFT code, 10 runs (374 atoms): 256 to 537 s each on 16 vCPUs (Intel Xeon)."]}